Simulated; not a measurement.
{"formula": "Sr2Pd3AuSi4", "space_group": "P-4m2", "property": "relaxed structure and formation energy", "method": {"name": "r²SCAN", "program": "dft", "known_error": "On alloys and other crystals with few anions or none in our tests, it missed measured formation enthalpies by 0.05 eV per atom and volumes by 1.5% on average. Its competing phases and elements may have used one too. Put on one zero, their energies agreed within 0.13 meV per atom in nine of ten, but about one magnetic run in fifty ended in another state."}, "notes": ["A learned potential took the relaxation's first steps, and DFT finished it. No distortion of lower symmetry was looked for, except any that an order of spins or orbitals brings, so the crystal may be unstable against one.", "The values with spin–orbit coupling rest on a further run, with no atom moved. All the others leave it out.", "The hull is built from a list of measured and predicted phases of these elements, in the same method. Most of those were relaxed by a learned potential and then loosely by DFT, which in a few left the potential's cell as it was.", "In our tests the cohesive energies of 22 transition metals missed by 0.4 eV per atom on average, and a compound carries its elements' errors in proportion.", "The states at the Fermi level are averaged over about 0.1 eV.", "A label such as Pd1 counts that element's sites, in the structure's order.", "The formation energy is relative to fcc Sr (ferromagnetic in r²SCAN, unlike the real metal; the moments lower that metal by about 8 meV per Sr atom), fcc Pd (ferromagnetic in r²SCAN, unlike the real metal; the moments lower that metal by about 10 meV per Pd atom), fcc Au and diamond Si.", "Our list of phases has no other structure of this formula, so none was compared."], "values": {"formation_energy_eV_per_atom": -0.701, "energy_above_hull_meV_per_atom": 14, "cohesive_energy_eV_per_atom": 4.5, "band_gap_eV": 0.0, "states_at_fermi_level_per_eV_per_atom": 0.5, "unenhanced_sommerfeld_coefficient_mJ_per_K2_per_mol_of_atoms": 1.18, "density_g_per_cm3": 7.1, "volume_Å3_per_atom": 18.79, "magnetic_order": "none", "formation_energy_with_spin_orbit_eV_per_atom": -0.706, "band_gap_with_spin_orbit_eV": 0.0, "states_at_fermi_level_with_spin_orbit_per_eV_per_atom": 0.5, "dimensions_of_bonding": 3, "is_polar": false, "nearest_neighbours_Å": {"Si–Si": 2.46, "Pd–Si": 2.48, "Au–Si": 2.54, "Sr–Pd": 3.29}, "neighbours": {"Sr": "6 Pd (4 at 3.29 and 2 at 3.31 Å), 8 Si (4 at 3.29 and 4 at 3.32 Å) and 2 Au at 3.31 Å [1 more Si at 3.68 Å]", "Pd1 and Pd2": "4 Si at 2.48 Å, 4 Pd at 3.07 Å and 4 Sr at 3.29 Å", "Pd3": "4 Si at 2.54 Å, 4 Au at 3.07 Å and 4 Sr at 3.31 Å", "Au": "4 Si at 2.54 Å, 4 Pd at 3.07 Å and 4 Sr at 3.31 Å", "Si1": "1 Si at 2.46 Å, 2 Pd at 2.54 Å, 2 Au at 2.54 Å and 4 Sr at 3.29 Å [1 more Sr at 3.81 Å]", "Si2": "1 Si at 2.46 Å, 4 Pd at 2.48 Å and 4 Sr at 3.32 Å [1 more Sr at 3.68 Å]"}, "lowest_mixture_of_other_formulas": [{"formula": "Pd2Si", "space_group": "P-62m", "share_of_atoms": 0.3, "formation_energy_eV_per_atom": -0.683, "structure_is_from": "the Materials Project"}, {"formula": "Sr2AuSi3", "space_group": "Fmmm", "share_of_atoms": 0.3, "formation_energy_eV_per_atom": -0.692, "structure_is_from": "OQMD"}, {"formula": "Sr3Pd2Au2Si4", "space_group": "Immm", "share_of_atoms": 0.275, "formation_energy_eV_per_atom": -0.752, "structure_is_from": "OQMD"}, {"formula": "SrPd2Si2", "space_group": "I4/mmm", "share_of_atoms": 0.125, "formation_energy_eV_per_atom": -0.763, "structure_is_from": "the Materials Project"}], "energy_above_that_mixture_meV_per_atom": 14}, "structure": {"cell": {"a": 4.344, "c": 9.957}, "sites": [["Sr", "2g", 0, 0.5, 0.2487], ["Pd", "1a", 0, 0, 0], ["Pd", "1b", 0.5, 0.5, 0], ["Pd", "1c", 0.5, 0.5, 0.5], ["Au", "1d", 0, 0, 0.5], ["Si", "2g", 0, 0.5, 0.6315], ["Si", "2g", 0, 0.5, 0.8788]], "relaxed_in": "r²SCAN", "before_relaxation": {"source": "a guess, made by putting other elements into another crystal's structure, and relaxing or resizing it with learned potentials", "space_group": "P-4m2", "cell": {"a": 4.337, "c": 10.006}, "sites": [["Sr", "2g", 0, 0.5, 0.248], ["Pd", "1a", 0, 0, 0], ["Pd", "1b", 0.5, 0.5, 0], ["Pd", "1c", 0.5, 0.5, 0.5], ["Au", "1d", 0, 0, 0.5], ["Si", "2g", 0, 0.5, 0.6319], ["Si", "2g", 0, 0.5, 0.8783]]}}, "notes_on_the_results": {"notes": ["The relaxed crystal is itself among the listed phases, one built by analogy with a form of Eu₂Pd₃AuSi₄.", "No lower state came from starting with parallel or opposed spins."]}, "run_times": {"relaxation_and_ground_state": ["The learned potential PET-MAD, first guess at the structure, which DFT may not use (10 atoms): 9 s on 4 vCPUs (Intel Xeon).", "r²SCAN single point, 9 runs (10 atoms): from 14 s (192 k-points, light settings) to 28 s (486 k-points) on 4 vCPUs, summing to 3.2 min.", "r²SCAN single point, 2 runs (20 atoms, 96 k-points, spin-polarised, light settings): 22 to 23 s each on 16 vCPUs (AMD EPYC).", "r²SCAN relaxation (10 atoms, 196 k-points, 5 steps): 29 s on 4 vCPUs (AMD EPYC).", "r²SCAN relaxation (10 atoms, 486 k-points, 5 steps): 17 s on 16 vCPUs (AMD EPYC).", "r²SCAN single point with band energies (10 atoms, 256 k-points, bands at 126 k-points): 16 s on 16 vCPUs (AMD EPYC).", "r²SCAN single point with density of states (10 atoms, 147 k-points, 1,176-point k-mesh for the density of states): 23 s on 4 vCPUs (AMD EPYC).", "r²SCAN+SOC single point with density of states (10 atoms, 147 k-points, 1,176-point k-mesh for the density of states): 44 s on 16 vCPUs (AMD EPYC).", "Together these used 50 vCPU-minutes."]}}